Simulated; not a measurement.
{"formula": "Cs2Ca2US6", "space_group": "C2/m", "property": "effective masses", "method": {"name": "r²SCAN+rVV10 without spin–orbit coupling or phonons, as the bare bands' conductivity masses, averaged over each edge's carriers at 300 K", "program": "The DFT code and BoltzTraP2 26.3.1"}, "notes": ["A carrier's mass is the harmonic mean over directions.", "The distance to the next band is the least at one k-point, among the states within 0.1 eV of the edge.", "A density-of-states mass gives the effective density of states at 300 K, and can lie under the conductivity mass where a band isn't parabolic.", "Values are capped at 50 mₑ. A heavier mass is only rough, and the interpolation's noise can make it far too light.", "In reality an actinide's 5f bands are much changed by spin–orbit coupling and by correlation, which are left out, so the figures for any edge that is made of them are only a rough guide.", "Coordinates of k are in the reciprocal axes of the conventional cell.", "The remaining notes are on the crystal's structure and ground state.", "The gap in r²SCAN+rVV10 is typically 20 to 30% too narrow, by our tests.", "With spin–orbit coupling a gap in r²SCAN+rVV10 is usually too narrow, so it needn't be nearer the real one than the gap without."], "caution": "Some of these results are doubtful; see the notes after them.", "values": {"electron_mass_mₑ": "over 50", "electron_masses_by_direction_mₑ": {"along a": "over 50", "along b": "over 50", "normal to the ab plane": "over 50"}, "electron_density_of_states_mass_mₑ": 32, "effective_density_of_conduction_states_at_300_K_per_cm3": 4.6e+21, "conduction_bottom_at": "zone-boundary point k = (0.5, 0.5, −0.5)", "distance_to_the_next_conduction_band_eV": 0.3, "hole_mass_mₑ": 2.4, "hole_masses_by_direction_mₑ": {"along b": 1.9, "at 9° from a": 2.0, "at 9° from the normal to the ab plane": 4.7}, "hole_density_of_states_mass_mₑ": 3.3, "effective_density_of_valence_states_at_300_K_per_cm3": 1.5e+20, "valence_top_at": "zone-boundary point k = (0, 1, 0)", "distance_to_the_next_valence_band_eV": 0.17}, "structure": {"cell": {"a": 6.991, "b": 12.008, "c": 8.471, "beta": 107.08}, "sites": [["Cs", "4g", 0, 0.1742, 0], ["Ca", "4h", 0, 0.3339, 0.5], ["U", "2c", 0, 0, 0.5], ["S", "4i", 0.2394, 0, 0.3215], ["S", "8j", 0.2159, 0.1523, 0.6796]], "relaxed_in": "r²SCAN+rVV10", "starting_structure": "a calculated one from the Alexandria database"}, "ground_state": {"method": "r²SCAN+rVV10", "program": "dft", "energy_above_hull_meV_per_atom": 35, "magnetic_order": "none"}, "notes_on_the_results": {"notes": ["The conduction band comes within 0.02 eV of its bottom at the zone-boundary point k = (0, 1, 0) too.", "Electrons, whose edge lies at the zone-boundary point k = (0.5, 0.5, −0.5): 310 mₑ along a, 350 along b and 21000 normal to the ab plane, with a harmonic mean of 490. Their band comes within 0.02 eV of that edge at the zone-boundary point k = (0, 1, 0), where the gap counts as direct. Their density-of-states mass, with all bands and valleys, is 32.1 mₑ. At the edge's own wavevector, the next band lies 0.42 eV higher. Among the states within 0.1 eV of the edge, that vertical distance falls to about 0.30 eV.", "With spin–orbit coupling the conduction bottom is at Γ, so the electrons' masses may differ from these.", "The gap of these bands, 1.33 eV, is well under HSE06's with spin–orbit coupling, 2.32, so their edges may be other states than the real ones, or have other shapes."], "on_the_method": {"known_error": "We have no test on bands as narrow as its electrons', whose masses depend strongly on the functional, and whose real carriers often hop as small polarons."}}, "run_times": {"this_property": ["r²SCAN+rVV10 single point with band energies, 5 runs (11 atoms, 30 k-points): from 10 s (bands at 61 k-points) to 82 s (bands at 320 k-points) on 16 vCPUs (Intel Xeon), summing to 2.8 min.", "r²SCAN+rVV10 single point with band energies (11 atoms, 30 k-points, bands at 1 k-point): 12 s on 4 vCPUs (Intel Xeon).", "BoltzTraP2, band interpolation and Boltzmann transport (11 atoms, 7 bands, 372 irreducible k-points): 5 s on 4 vCPUs (Intel Xeon).", "Together these used 46 vCPU-minutes."]}}